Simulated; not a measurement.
{"film": "amorphous In–Ga–Zn oxide (In:Ga:Zn = 5:1:3)", "defect": "one H in an oxygen vacancy", "method": "Plane-wave PAW DFT in VASP 6.6.1, with the potentials In_d, Ga_d_GW, Zn, O and H, at 450 eV, in a periodic amorphous cell of about 72 metal atoms, made self-consistent at the one k-point (¼, ¼, ¼). Each run begins with a rough one in PBEsol, which in a charged cell gives a BRMIX warning, as it starts from neutral atoms. Every run is a single point at a structure that r²SCAN relaxed in our DFT code, in a cell that a learned potential had quenched. A defect's structure is a minimum from a search about one site. It needn't be the lowest there, nor its charge the stable one. The cell has one defect for about 100 O, and a uniform background cancels any charge. Its O are matched to the perfect film's by the least movement, which also names any vacant site, and a distance from the defect is from the nearest of that site and its H. r²SCAN and LAK are meta-GGAs, and HSE06 is a screened hybrid. A hyperfine coupling, as ESR or ENDOR sees it, is between the cell's one unpaired electron and a nucleus, with the atoms at rest, scalar relativity and no spin–orbit coupling. It has an isotropic (Fermi contact) part and a dipolar one, and its principal values include both. The core's polarisation is included for O, and left out for the metals. The nuclear g-factors are 5.586 for ¹H, −0.758 for ¹⁷O, 1.231 for ¹¹⁵In, 1.344 for ⁶⁹Ga and 0.350 for ⁶⁷Zn, from PySCF's table. An atom's spin is that within its own sphere, so the atoms' spins add up to less than one, and H's small sphere holds only about 37% of a neutral H atom's. The spread is the share of the atoms over which the spin lies, by the participation ratio of their spins' sizes. The pattern's standard deviation is that in field of all the ESR lines together, resolved splittings included, from the couplings of all the cell's In, Ga and H, taken as those isotopes, over all directions, at a g of 2 and in a much greater field. It isn't one line's width, and where one nucleus gives most of it, ESR may see separate lines. In, Ga and Zn count as bonded to O within 2.65, 2.35 and 2.5 Å, and to H within 2.45, 2.2 and 2.25, and H to O within 1.3.", "film's_making": "The film is modelled by 6 cubic, periodic and stoichiometric cells of 168 atoms, with no surface and no hydrogen of their own. A learned potential cooled each from a melt, at 10 K/ps from 1,900 to 700 K, at no pressure. 2 more of this film's cells were dropped for beginning to crystallise. r²SCAN relaxed the cells to zero pressure, though a cube keeps a shear stress of about 1 GPa, and aged them: it put a vacancy (neutral, and +2) or a proton at each O, or a hydride beside each metal atom, relaxed, undid that and relaxed again, and kept any form that was over 0.04 eV lower with no O–O or metal–metal bond. A wider search can still find lower ones. A sputtered or ALD film isn't made so, and its structure may differ.", "known_errors": "Such a form is almost never the stable one, and many sites have none. Of about 2,100, 99% lay over the mean of the two neighbouring charges in HSE06, and a neutral H atom by 1.7 to 3.2 eV. In eight small radicals in r²SCAN, each element's largest principal values were on average within 3% of those of PySCF with all electrons. In another, whose spin lies in a p orbital of O, r²SCAN's isotropic part there was 50% too large, and HSE06's 4%. At a Zn with spin in its d shell, the core's term that is left out can exceed the isotropic coupling. In six defects' cells in r²SCAN, four k-points moved the largest isotropic coupling by at most 3%, though in three the gap closed, so a larger cell, which wasn't tried, might not hold the electron so. LAK's and HSE06's values are at r²SCAN's structure, and would differ at their own. No second code has repeated a film.", "lab_check": "Against the largest principal values at ten nuclei, of interstitial Zn in ZnSe, H in CaF₂, muonium in MgO and the radicals ZnH, GaO and InO, HSE06's median miss was 5%, with eight within 30%, which passes our bars of 15% and three quarters. r²SCAN's was 5%, and LAK's 6%. But the only Ga and In among them, in GaO and InO, were 46 and 68% too small in HSE06, 30 and 44% in r²SCAN, and 10 and 12% in LAK. We found no measured coupling of a vacancy, or in a film.", "series": "Hyperfine couplings: single H atoms in oxygen vacancies in amorphous In–Ga–Zn oxide (In:Ga:Zn = 5:1:3)", "cell": {"name": "cell 6, site 143", "atoms_with_no_defect": "In40 Ga8 Zn24 O96", "side_Å": 12.89, "film's_density_g/cm³": 6.31}, "charge": "0", "hydrogen_is": "H on metal", "metals_about_the_vacant_site_in_the_perfect_film": "In2Zn2", "atoms_within_4_Å_of_the_defect_or_described_below,_by_their_numbers_in_this_cell,_xyz_in_Å": "the vacant site: 0.80 0.54 1.22; H 167: 0.00 0.00 0.00; Zn 55: -1.20 0.11 1.10; Zn 64: -0.30 -0.02 -1.74; In 39: 0.77 2.26 2.39; In 19: 1.64 -1.01 2.36; O 90: -0.53 -0.91 2.67; O 141: -0.93 -1.92 -1.68; O 96: -0.11 2.03 -1.80; O 147: 3.51 -0.21 0.74; O 161: 2.23 -1.23 -1.44; O 142: -1.76 1.95 1.36; O 103: 1.52 -2.49 0.86; O 144: -2.45 0.47 -1.82; O 101: -2.84 -0.95 0.93; In 13: -2.18 2.26 -0.74; In 12: 0.83 -2.99 -1.12; O 74: 1.56 3.81 0.99; O 162: -0.37 1.65 4.17; O 83: 2.31 2.27 3.80; Zn 69: 0.97 3.35 -0.90; Ga 47: -0.77 -0.14 4.35; O 125: 3.40 -0.65 3.36; In 2: -2.97 -1.76 -1.19; O 105: 0.58 -0.05 -3.63; In 23: 3.55 0.58 -1.23; O 120: 2.95 2.60 -1.11; Zn 70: -2.15 -2.28 2.43; In 0: 3.99 3.35 4.42; In 27: 4.91 0.50 2.22", "about_this_form": ["In r²SCAN this form's highest filled level lies over the conduction edge or within 0.3 eV of it, so in a larger cell the band may take its electrons."], "electrons": "one more than O²⁻, OH⁻, H⁻ and H₂ need", "spin's_spread": {"r²SCAN": 0.055, "LAK": 0.049, "HSE06": 0.045}, "atom_with_the_most_spin_in_its_sphere": {"r²SCAN": "In 39", "LAK": "In 39", "HSE06": "In 39"}, "nuclei,_which_are_any_H_and_the_atoms_with_the_most_spin_or_contact_density": [{"nucleus": "¹H of atom 167", "neighbours_(and_how_many_O_each_metal_has)": "Zn at 1.63 Å (3 O), Zn at 1.77 Å (4 O); nearest O at 2.71 and 2.71 Å", "spin_in_s,_p_and_d": {"r²SCAN": "0.017 0.000 0.000", "LAK": "0.016 0.000 0.000", "HSE06": "0.015 0.000 0.000"}, "isotropic_coupling_MHz": {"r²SCAN": 65.9, "LAK": 65.1, "HSE06": 56.5}, "principal_values_MHz": {"r²SCAN": [63.7, 64.2, 70.0], "LAK": [62.7, 63.2, 69.2], "HSE06": [54.0, 54.3, 61.4]}}, {"nucleus": "¹¹⁵In of atom 39", "neighbours": "O at 2.07, 2.08, 2.20 and 2.23 Å; nearest metal Zn at 3.19 Å", "from_the_defect_Å": 2.08, "in_the_perfect_film": "O at 2.06, 2.08, 2.08, 2.15 and 2.22 Å; nearest metal Zn at 3.20 Å", "moved_from_there_Å": 0.09, "spin_in_s,_p_and_d": {"r²SCAN": "0.106 0.073 0.002", "LAK": "0.116 0.083 -0.001", "HSE06": "0.122 0.074 0.004"}, "isotropic_coupling_MHz": {"r²SCAN": 3245, "LAK": 3333, "HSE06": 3430}, "principal_values_MHz": {"r²SCAN": [3170, 3174, 3392], "LAK": [3249, 3253, 3496], "HSE06": [3348, 3352, 3589]}}, {"nucleus": "¹¹⁵In of atom 19", "neighbours": "O at 2.06, 2.11, 2.20, 2.28 and 2.60 Å; nearest metal In at 3.23 Å", "from_the_defect_Å": 2.1, "in_the_perfect_film": "O at 2.07, 2.11, 2.17, 2.19 and 2.29 Å; nearest metal Ga at 3.17 Å", "moved_from_there_Å": 0.22, "spin_in_s,_p_and_d": {"r²SCAN": "0.038 0.024 0.007", "LAK": "0.037 0.027 0.007", "HSE06": "0.043 0.026 0.007"}, "isotropic_coupling_MHz": {"r²SCAN": 1158, "LAK": 1054, "HSE06": 1200}, "principal_values_MHz": {"r²SCAN": [1127, 1131, 1216], "LAK": [1020, 1024, 1119], "HSE06": [1166, 1169, 1264]}}, {"nucleus": "¹⁷O of atom 83", "neighbours_(and_how_many_O_each_metal_has)": "In at 2.08 Å (4 O), In at 2.09 Å (5 O), In at 2.10 Å (6 O)", "from_the_defect_Å": 3.45, "in_the_perfect_film": "In at 2.08 Å (5 O), In at 2.09 Å (5 O), In at 2.10 Å (6 O)", "moved_from_there_Å": 0.1, "spin_in_s,_p_and_d": {"r²SCAN": "0.005 0.044 0.000", "LAK": "0.006 0.047 0.000", "HSE06": "0.006 0.042 0.000"}, "isotropic_coupling_MHz": {"r²SCAN": -48.1, "LAK": -49.7, "HSE06": -49.8}, "principal_values_MHz": {"r²SCAN": [-39.4, -39.5, -65.3], "LAK": [-41.0, -41.2, -66.8], "HSE06": [-41.1, -41.3, -67.1]}}, {"nucleus": "¹⁷O of atom 90", "neighbours_(and_how_many_O_each_metal_has)": "Ga at 1.86 Å (4 O), Zn at 1.99 Å (3 O), Zn at 2.13 Å (4 O), In at 2.20 Å (5 O)", "from_the_defect_Å": 2.46, "in_the_perfect_film": "Ga at 1.90 Å (5 O), Zn at 1.99 Å (5 O), Zn at 2.02 Å (4 O), In at 2.17 Å (5 O)", "moved_from_there_Å": 0.27, "spin_in_s,_p_and_d": {"r²SCAN": "0.005 0.041 0.000", "LAK": "0.005 0.043 0.000", "HSE06": "0.006 0.040 0.000"}, "isotropic_coupling_MHz": {"r²SCAN": -42.7, "LAK": -45.4, "HSE06": -48.2}, "principal_values_MHz": {"r²SCAN": [-34.3, -34.7, -59.1], "LAK": [-37.1, -37.4, -61.6], "HSE06": [-39.3, -40.0, -65.4]}}, {"nucleus": "¹¹⁵In of atom 0", "neighbours": "O at 2.07, 2.09, 2.11, 2.20 and 2.23 Å; nearest metal In at 3.21 Å", "from_the_defect_Å": 5.32, "in_the_perfect_film": "O at 2.08, 2.09, 2.14, 2.20 and 2.21 Å; nearest metal In at 3.21 Å", "moved_from_there_Å": 0.06, "spin_in_s,_p_and_d": {"r²SCAN": "0.003 0.001 0.001", "LAK": "0.003 0.001 0.001", "HSE06": "0.003 0.001 0.001"}, "isotropic_coupling_MHz": {"r²SCAN": 91.0, "LAK": 75.5, "HSE06": 84.8}, "principal_values_MHz": {"r²SCAN": [88.4, 88.9, 95.7], "LAK": [72.7, 73.0, 80.7], "HSE06": [82.2, 82.4, 89.8]}}, {"nucleus": "¹¹⁵In of atom 27", "neighbours": "O at 2.15, 2.16, 2.16, 2.19 and 2.21 Å; nearest metal In at 3.25 Å", "from_the_defect_Å": 4.23, "in_the_perfect_film": "O at 2.11, 2.17, 2.19, 2.19 and 2.23 Å; nearest metal In at 3.25 Å", "moved_from_there_Å": 0.02, "spin_in_s,_p_and_d": {"r²SCAN": "0.002 0.000 0.000", "LAK": "0.001 0.000 0.000", "HSE06": "0.002 0.000 0.000"}, "isotropic_coupling_MHz": {"r²SCAN": 57.7, "LAK": 37.4, "HSE06": 47.8}, "principal_values_MHz": {"r²SCAN": [57.4, 57.6, 58.1], "LAK": [37.1, 37.2, 37.8], "HSE06": [47.5, 47.7, 48.1]}}], "ESR_pattern's_standard_deviation_mT": {"whole": {"r²SCAN": 354.2, "LAK": 359.1, "HSE06": 373.3}, "without_the_nucleus_that_adds_most": {"r²SCAN": 120.1, "LAK": 109.0, "HSE06": 124.0}}, "run_times": ["r²SCAN single point with spin, and hyperfine couplings, in VASP (168 atoms): 2,747 s on 16 vCPUs (AMD EPYC).", "LAK single point with spin, and hyperfine couplings, in VASP (168 atoms): 1,593 s on 16 vCPUs (AMD EPYC).", "HSE06 single point with spin, and hyperfine couplings, in VASP (168 atoms): 3,973 s on 32 vCPUs (AMD EPYC)."]}